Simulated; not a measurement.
{"formula": "YNi2Al", "space_group": "Pmmn", "property": "optical response and colour of a metal", "method": {"name": "r²SCAN", "program": "dft", "known_error": "In our tests on 21 metals, its reflectance near 633 nm missed the measured one by 4 percentage points in the median, but by 19 to 28 in copper, TiN and AuAl₂, and in an earlier test by 38 in VN."}, "notes": ["The spectrum is that of independent particles, without local fields or spin–orbit coupling. The free electrons' damping isn't calculated, but taken as 0.1 eV. The transitions between bands are smeared by 0.1 eV, and their lifetimes, which would smooth peaks and dips, are left out.", "A reflectance is a flat surface's at normal incidence, and the colour is that of its mirror reflection in daylight. They and ε are means over polarisations. The film is free-standing and has that mean ε, and the sunlight is AM1.5G. The sphere is far smaller than the wavelength, and a value for a range is a mean over photon energy.", "The lowest plasmon is taken as the first energy at which ε₁ rises through zero with an ε₂ under 2, or under 5 if that zero is sharp. The strongest peak of energy loss can lie far higher. Over 8 eV ε₁ often grazes zero, so the plasmon can be many eV wide, and another zero could have counted. Its energy hasn't been tested against measurement."], "caution": "The crystal's structure or ground state is in some doubt; see the notes after the results.", "values": {"unscreened_plasma_energy_of_free_electrons_eV": 4.56, "least_unscreened_plasma_energy_over_polarisations_eV": 3.04, "polarisation_of_plasmon_and_onset": "along b", "lowest_plasmon_eV": 13.68, "interband_onset_eV": null, "reflectance_percent": {"450 nm": 52, "550 nm": 58, "633 nm": 63, "650 nm": 63}, "permittivity_at_633_nm": {"ε1": -8.5, "ε2": 16}, "interband_ε2": {"0.5 eV": 69, "0.75 eV": 45, "1 eV": 33, "1.25 eV": 26, "1.5 eV": 22, "2 eV": 15, "3 eV": 9.6, "5 eV": 5.5}, "plasmonic_quality_−ε1/ε2_at_633_nm": 0.53, "colour_CIELAB": {"L*": 81, "a*": 2, "b*": 6, "C*": 6}, "sunlight_absorbed_by_an_opaque_piece_percent": 36, "daylight_through_a_10_nm_film_percent": 32, "width_of_hyperbolic_range_eV": 0.0, "absorption_of_a_small_sphere_in_water_um2_per_um3": {"400 to 700 nm": 22, "700 to 1350 nm": 5.0}, "mean_interband_ε2_from_800_to_2500_nm": 37}, "structure": {"origin_choice": 2, "cell": {"a": 4.126, "b": 6.331, "c": 5.111}, "sites": [["Y", "2a", 0.25, 0.25, 0.1524], ["Ni", "4e", 0.25, 0.0521, 0.6369], ["Al", "2b", 0.25, 0.75, 0.3448]], "relaxed_in": "r²SCAN", "starting_structure": "a calculated one from the Alexandria database"}, "ground_state": {"method": "r²SCAN", "program": "dft", "energy_above_hull_meV_per_atom": 37, "magnetic_order": "none"}, "notes_on_the_results": {"notes": ["The free electrons' plasma energy is 4.56 eV (4.8 along a, 5.5 along b and 3.0 along c). The plasmon is given for light polarised along b, where the crystal conducts best. With the transitions between bands, the lowest plasmon lies at 13.68 eV, where that polarisation's ε₁ rises through zero and ε₂, with the free electrons' part, is 0.84.", "For light polarised along b, the ε₂ of the transitions between bands is already over 1 at 0.3 eV, the lowest energy that is looked at, so no onset is given. A clear window, in which it stays under 1 just above the plasmon, is looked for only where the plasmon lies under 5 eV.", "At 633 nm, depending on the polarisation, it reflects 62% along a, 61% along b and 65% along c, a contrast of 5 points by the unrounded values.", "The absorption of a small sphere of it in water has no strong, clear peak between 0.5 and 5 eV, but rises to 70 μm² per μm³ by 5 eV. The sphere's plasmon needs ε₁ near −3.5 and a small ε₂.", "From 4.58 eV to 5.19 eV, ε₁ is negative for one polarisation and positive for another, and that is the widest of several such stretches. But to count as hyperbolic it has to be larger in size than ε₂ in both, and no such range is 0.05 eV wide. Within that stretch it comes nearest at 4.93 eV, where ε is 0.58 + 4.9i along a, −0.60 + 5.1i along b and −0.64 + 6.4i along c.", "The remaining notes are on the crystal's structure and ground state.", "Another structure of this formula, one built by analogy with a form of YPd₂Al, in space group P6_3/mmc, lies 32 meV per atom below the crystal."]}, "run_times": {"this_property": ["r²SCAN single point with independent-particle optics (8 atoms, 420 k-points, 210-point k-mesh for the optics, 123 bands, k·p interpolation between the k-points): 2.4 min on 4 vCPUs (Intel Xeon)."]}}